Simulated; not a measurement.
{"formula": "ScSI", "space_group": "Pmmn", "property": "an insulator's band gap by Slater's half-occupation idea, a semilocal stand-in for GW", "method": {"name": "the DFT-1/2 method, starting from the crystal as relaxed in r²SCAN+rVV10", "program": "VASP 6.6.1; Quantum ESPRESSO 7.5 for the free atoms' tabulated potentials", "run_in": "PBEsol-1/2", "in_general": "Ferreira, Marques and Teles's method (2008) adds to PBEsol the change in an atom's potential on losing half an electron, cut off to give the widest gap. It is self-consistent, without spin–orbit coupling. Against Tran and Blaha's measured gaps (2017), ours average 0.3 eV too wide for 32 semiconductors (at worst 1.0), and too narrow for five wide-gap oxides (0.5), seven wide-gap halides (1.0), and copper(I) oxide and halides (0.9). Quantum ESPRESSO's atomic code gives that change in the potential, and VASP the levels. Our own scripts trim the change, add it to the PAW data, choose the shells and radii, and find the band edges.", "caveats": ["Its base functional and its rule for d shells were kept here partly because the alternatives overshot measured gaps further, and this crystal may have been among those compared."]}, "values": {"band_gap_in_PBEsol-1/2_in_eV": 2.83, "excess_of_the_least_direct_gap_over_the_band_gap_in_PBEsol-1/2_in_eV": 0.06}, "structure": {"origin_choice": 2, "cell": {"a": 3.901, "b": 5.07, "c": 8.939}, "sites": [["Sc", "2a", 0.25, 0.25, 0.1122], ["S", "2b", 0.25, 0.75, 0.0767], ["I", "2b", 0.25, 0.75, 0.6512]], "relaxed_in": "r²SCAN+rVV10", "starting_structure": "a calculated one, made by putting other elements into a structure from the Materials Project or the Crystallography Open Database and relaxing it with the learned potential PET-OMat"}, "notes_on_the_results": {"notes": ["Band gap in PBEsol-1/2, by VASP, on the structure that r²SCAN+rVV10 gave: 2.83 eV, indirect, from Γ to a point near k = (0.25, 0.01, 0.5). The least direct gap is 2.89 eV, at Γ. Here k is in the reciprocal axes of the conventional cell.", "In plain PBEsol, the valence top's projection on the atoms' orbitals is 66% I p and 32% S p. Half an electron was taken from each of I 5p and S 3p.", "The radii were scanned on a coarser k-mesh, where plain PBEsol gives a gap of 1.61 eV. Each shell was scanned with the other kept shells corrected. With I 5p's potential cut off at 2.02, 2.37 and 2.77 Å, the gap is 2.69, 2.87 and 2.59 eV, against 1.83 without it, so 2.33 Å was taken, at the peak of a curve through those. With S 3p's potential cut off at 1.41, 1.66 and 1.94 Å, the gap is 2.77, 2.86 and 2.74 eV, against 2.13 without it, so 1.64 Å was taken, at the peak of a curve through those.", "With the correction, the projection is 61% I p and 37% S p at the valence top, and 82% Sc d at the conduction bottom.", "Band gap in r²SCAN+rVV10 itself, by our DFT code in the ground state: 1.99 eV, indirect, from Γ to a point near k = (0.17, 0, 0.5)."]}, "run_times": {"this_calculation": ["VASP, PBEsol-1/2 ground state and band-edge search, with the coarser runs that choose the correction (6 atoms, 60 k-points): 3.6 min on 16 vCPUs (Intel Xeon)."]}}